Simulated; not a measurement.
{"material": "amorphous Si₁O₁.₇₁N₀.₁₉ on monolayer WSe₂", "family": "amorphous insulators on monolayer channels", "design": {"channel": "WSe2", "host": "Si", "guest": null, "share": 0.3, "nitrogen": 0.1}, "what": "one periodic stack of amorphous Si₁O₁.₇₁N₀.₁₉ and monolayer WSe₂, with two interfaces", "formula": "W12H8N10O85Se24Si48", "method": "A stack is periodic, with one perfect trigonal prismatic sheet of 12 formula units between the two faces of a film of the insulator. The film was melted and quenched alone by the learned potential PET-MAD, with every mass set to 25 u, and four hydrogens on each face, which extra anions balance (two H₂O in an oxide). Restraints kept it within 21 Å, the anions apart, and each hydrogen on an anion near its face. That potential, with D3's dispersion, laid the sheet on the film and set the stack's height. Then r²SCAN+rVV10 relaxed its atoms for up to about eight steps at Γ, and r²SCAN at one other k-point lined up the sheet and the film's middle by the potentials at their atoms. The insulator's edges are medians over 6 cells of the glass alone, which PET-MAD quenched and r²SCAN relaxed. They are from PBE0 with 1/ε∞ of exact exchange, in one snapshot of PET-MAD's zero-point and 300 K vibrations. The sheet is cut from the 2H crystal, as r²SCAN+rVV10 relaxes that. Its edges are the free sheet's in HSE06, each moved as spin–orbit coupling moves r²SCAN's. The code is our DFT code, but for the crystal, the spin–orbit shifts and the glass's ε∞, which are VASP's.", "check_against_measurements": {"summary": "This method failed its check, against 20 barriers for holes by photoemission on MoS₂ and WS₂ of one or more layers. A change of insulator was 1.31 eV off (root mean square), where 0.5 was allowed and predicting no change gives 1.28. The values were 1.0 eV off, and the worst, one each of TiO₂ and ZnO, 2.5 eV. Three changes of channel on silica were 0.95 eV off, against 0.57. Six conduction edges by internal photoemission were from 0.4 eV too low to 1.4 eV too high. These figures are from before hydrogen was tethered to the anions in the melt. The channel's gap, which the barrier for electrons subtracts, is unchecked, as are the density, the permittivity and the bonds.", "properties": {}}, "caveats": ["The barriers rest on the dipoles of the film's faces, which the potential and the assumed amount of hydrogen set, and the standard errors leave that out. The potential feels no long-range field, and nothing keeps a film unpolarised. So a stack's barriers are for the film's middle, between faces whose own can differ by 2 eV. An insulator that is grown on a sheet may meet it quite differently, and its screening of the sheet's gap isn't included.", "A stack has a gap if r²SCAN gives it over 0.3 eV at its one k-point. The others are averaged in, and the mean is unsound if they are the majority.", "By our own rule, a cell is partly crystallised if its cations' strongest Bragg peak is over half a perfect crystal's. Glassy ones have 0.15 to 0.4 of it, and some lie between.", "The hybrid's gaps of these glasses can miss those of real films by about 2 eV either way. Silica's is 9.9 eV against a measured 8.9 (Afanas'ev and Stesmans, 2000).", "The quick quench leaves defects in some films, such as molecules of water, or silicon with under four anions."], "against_photoemission": "This very pair wasn't compared. In the check's SiO₂ on multilayer WSe₂, the insulator's conduction edge over the channel's valence edge is 0.41 eV below one group's measured value. Nitrogen moves the valence edge, and this design may miss by another amount.", "this_stack": {"electron_barrier_ev": 2.546, "hole_barrier_ev": 4.238, "r2scan_gap_at_one_k_point_ev": 2.304}, "mean_of_all_stacks": {"electron_barrier_ev": 2.07, "hole_barrier_ev": 4.713, "percent_with_a_gap": 100.0}, "partly_crystallised": false, "strongest_bragg_peak_of_the_cations": 0.185, "closest_pair_across_without_hydrogen": {"atoms": "Se–O", "angstrom": 3.0}, "hydrogens_on_no_anion": 0, "oxygens_with_two_or_more_hydrogens": 1, "silicons_with_under_four_anions": 1, "quench_ps": 13.8, "structure_from_learned_potential": {"lattice_angstrom": [[11.424, 0.0, 0.0], [-5.712, 9.894, 0.0], [0.0, 0.0, 27.436]], "sites_fractional": [["W", 0.1565, 0.6482, 0.0556], ["Se", 0.8231, 0.3143, 0.9951], ["Se", 0.8234, 0.3149, 0.116], ["W", 0.3223, 0.9799, 0.0564], ["Se", 0.9898, 0.6478, 0.9949], ["Se", 0.9898, 0.6474, 0.1165], ["W", 0.1542, 0.1449, 0.0567], ["Se", 0.8225, 0.813, 0.9952], ["Se", 0.8232, 0.8143, 0.1168], ["W", 0.3231, 0.4817, 0.0565], ["Se", 0.9897, 0.1467, 0.9953], ["Se", 0.9874, 0.1459, 0.116], ["W", 0.4888, 0.8134, 0.0561], ["Se", 0.1574, 0.481, 0.9952], ["Se", 0.1557, 0.4818, 0.116], ["W", 0.4903, 0.3139, 0.0571], ["Se", 0.1561, 0.9802, 0.9957], ["Se", 0.1556, 0.9795, 0.1172], ["W", 0.6564, 0.6476, 0.0563], ["Se", 0.3221, 0.312, 0.9976], ["Se", 0.3217, 0.3135, 0.1171], ["W", 0.8224, 0.9794, 0.0557], ["Se", 0.4893, 0.6469, 0.9958], ["Se", 0.4895, 0.6475, 0.117], ["W", 0.6562, 0.1479, 0.0559], ["Se", 0.3233, 0.8147, 0.9952], ["Se", 0.3225, 0.8137, 0.1168], ["W", 0.8233, 0.4814, 0.0557], ["Se", 0.4889, 0.1474, 0.996], ["Se", 0.4894, 0.1466, 0.117], ["W", 0.9892, 0.8137, 0.056], ["Se", 0.6552, 0.4802, 0.9958], ["Se", 0.6575, 0.4812, 0.1169], ["W", 0.9896, 0.3142, 0.0556], ["Se", 0.6556, 0.9804, 0.9954], ["Se", 0.6566, 0.9808, 0.116], ["O", 0.2293, 0.4361, 0.4666], ["O", 0.8106, 0.2075, 0.6466], ["O", 0.2081, 0.6634, 0.4308], ["Si", 0.6652, 0.1581, 0.2621], ["O", 0.2859, 0.0541, 0.4284], ["O", 0.2864, 0.2815, 0.6637], ["O", 0.4874, 0.721, 0.5847], ["O", 0.4762, 0.9074, 0.5346], ["O", 0.3299, 0.4769, 0.2648], ["O", 0.3928, 0.4473, 0.896], ["Si", 0.1298, 0.5185, 0.6472], ["Si", 0.9134, 0.8326, 0.5774], ["O", 0.2862, 0.2364, 0.488], ["N", 0.5969, 0.803, 0.4895], ["Si", 0.4068, 0.6303, 0.7932], ["O", 0.1775, 0.2134, 0.2661], ["O", 0.6643, 0.325, 0.6384], ["O", 0.5695, 0.6116, 0.3119], ["Si", 0.8575, 0.7956, 0.6854], ["O", 0.2137, 0.0584, 0.3357], ["O", 0.1863, 0.2698, 0.355], ["Si", 0.9504, 0.2405, 0.6721], ["O", 0.5272, 0.6962, 0.6833], ["O", 0.6316, 0.3707, 0.3584], ["O", 0.8686, 0.411, 0.3388], ["O", 0.264, 0.3652, 0.577], ["Si", 0.0479, 0.2304, 0.3839], ["N", 0.143, 0.7702, 0.7576], ["Si", 0.8866, 0.7244, 0.4009], ["O", 0.8375, 0.0236, 0.4678], ["Si", 0.1497, 0.0841, 0.8154], ["N", 0.3281, 0.9366, 0.6088], ["O", 0.7441, 0.2803, 0.7247], ["Si", 0.3618, 0.0925, 0.748], ["O", 0.0538, 0.827, 0.5764], ["O", 0.6273, 0.0645, 0.4646], ["Si", 0.8137, 0.4148, 0.7584], ["Si", 0.7749, 0.4167, 0.3824], ["O", 0.7909, 0.6928, 0.5577], ["O", 0.3836, 0.9823, 0.7781], ["Si", 0.1683, 0.2767, 0.4807], ["O", 0.6271, 0.5799, 0.4847], ["O", 0.2897, 0.572, 0.6477], ["O", 0.1071, 0.7027, 0.8535], ["O", 0.5001, 0.4612, 0.7293], ["N", 0.0374, 0.2013, 0.6302], ["Si", 0.0407, 0.6812, 0.7088], ["Si", 0.1575, 0.7239, 0.3871], ["Si", 0.3914, 0.9669, 0.6663], ["O", 0.6992, 0.1053, 0.3126], ["O", 0.314, 0.0359, 0.6934], ["O", 0.1083, 0.6433, 0.6628], ["Si", 0.5225, 0.2605, 0.3229], ["Si", 0.2467, 0.2069, 0.3168], ["N", 0.0523, 0.372, 0.2895], ["O", 0.1689, 0.0645, 0.6096], ["O", 0.3633, 0.8379, 0.7003], ["O", 0.8195, 0.5645, 0.4016], ["O", 0.8071, 0.2596, 0.2332], ["N", 0.3018, 0.0216, 0.5285], ["Si", 0.8002, 0.0427, 0.3165], ["O", 0.6088, 0.7071, 0.4001], ["Si", 0.3448, 0.1326, 0.4802], ["O", 0.7069, 0.8805, 0.3221], ["Si", 0.9621, 0.0456, 0.7372], ["Si", 0.3697, 0.3574, 0.6149], ["O", 0.2795, 0.9422, 0.2322], ["O", 0.5683, 0.0316, 0.2268], ["O", 0.7715, 0.2955, 0.5178], ["O", 0.8447, 0.8934, 0.7258], ["Si", 0.2028, 0.9607, 0.5815], ["N", 0.3424, 0.7246, 0.7938], ["O", 0.5511, 0.4772, 0.2322], ["O", 0.5607, 0.1519, 0.5667], ["O", 0.8286, 0.7556, 0.3507], ["O", 0.8312, 0.779, 0.4455], ["Si", 0.5842, 0.2963, 0.5873], ["N", 0.4161, 0.3199, 0.3092], ["Si", 0.6663, 0.7208, 0.4559], ["O", 0.071, 0.305, 0.2092], ["O", 0.9102, 0.1093, 0.36], ["Si", 0.3453, 0.3691, 0.8444], ["Si", 0.4622, 0.7582, 0.53], ["O", 0.5534, 0.0719, 0.6692], ["Si", 0.5817, 0.6234, 0.7205], ["O", 0.0074, 0.0605, 0.7937], ["O", 0.9157, 0.5403, 0.7255], ["O", 0.8626, 0.8518, 0.6308], ["Si", 0.9073, 0.0693, 0.5228], ["Si", 0.3148, 0.825, 0.7577], ["Si", 0.9413, 0.254, 0.2473], ["O", 0.9874, 0.7771, 0.687], ["O", 0.4327, 0.2691, 0.5953], ["O", 0.0438, 0.371, 0.3869], ["O", 0.0341, 0.4827, 0.4886], ["Si", 0.659, 0.2181, 0.4727], ["O", 0.4554, 0.1202, 0.3532], ["Si", 0.0762, 0.7874, 0.8125], ["O", 0.5884, 0.2394, 0.2739], ["O", 0.9207, 0.1556, 0.7225], ["Si", 0.874, 0.4279, 0.4848], ["O", 0.5573, 0.674, 0.7747], ["O", 0.3088, 0.6523, 0.5134], ["Si", 0.7296, 0.5637, 0.5225], ["O", 0.4666, 0.3592, 0.8191], ["O", 0.0463, 0.7703, 0.4017], ["Si", 0.1015, 0.3102, 0.5814], ["O", 0.1122, 0.6096, 0.3443], ["N", 0.0474, 0.2282, 0.5268], ["O", 0.2135, 0.2177, 0.8508], ["Si", 0.6772, 0.737, 0.3458], ["O", 0.8884, 0.3892, 0.8038], ["O", 0.2771, 0.8681, 0.3665], ["O", 0.761, 0.0404, 0.5457], ["O", 0.7262, 0.6542, 0.7005], ["O", 0.0797, 0.44, 0.5938], ["Si", 0.1934, 0.5572, 0.4738], ["Si", 0.6881, 0.9797, 0.4916], ["Si", 0.6885, 0.2199, 0.6711], ["Si", 0.3041, 0.021, 0.3727], ["O", 0.6998, 0.4498, 0.7775], ["Si", 0.1759, 0.3548, 0.2575], ["O", 0.9438, 0.9594, 0.5434], ["Si", 0.0245, 0.445, 0.3391], ["Si", 0.4453, 0.6299, 0.6332], ["O", 0.6482, 0.4272, 0.5532], ["O", 0.4833, 0.5119, 0.6239], ["O", 0.8845, 0.0964, 0.2649], ["O", 0.8547, 0.5561, 0.4977], ["O", 0.257, 0.1291, 0.772], ["O", 0.082, 0.0632, 0.7011], ["Si", 0.4698, 0.4752, 0.2812], ["O", 0.0756, 0.1861, 0.4359], ["O", 0.1283, 0.9409, 0.8354], ["O", 0.5123, 0.2125, 0.4744], ["N", 0.7773, 0.3368, 0.4335], ["O", 0.499, 0.234, 0.7434], ["Si", 0.1428, 0.1463, 0.6519], ["O", 0.321, 0.4775, 0.8126], ["Si", 0.5413, 0.3779, 0.7671], ["Si", 0.4275, 0.0054, 0.5582], ["O", 0.9149, 0.7213, 0.8031], ["O", 0.0462, 0.3993, 0.6868], ["H", 0.3726, 0.9633, 0.2302], ["H", 0.6078, 0.0123, 0.1989], ["H", 0.2468, 0.8946, 0.2625], ["H", 0.6151, 0.5641, 0.2191], ["H", 0.4116, 0.4032, 0.9223], ["H", 0.1811, 0.6885, 0.844], ["H", 0.9371, 0.4648, 0.8255], ["H", 0.8678, 0.7629, 0.8171]]}, "structure_after_r2scan": {"lattice_angstrom": [[11.424, 0.0, 0.0], [-5.712, 9.894, 0.0], [0.0, 0.0, 27.436]], "sites_fractional": [["W", 0.1491, 0.6337, 0.0563], ["Se", 0.8159, 0.2996, 0.9957], ["Se", 0.8167, 0.3005, 0.1171], ["W", 0.3156, 0.967, 0.0573], ["Se", 0.9823, 0.6334, 0.9954], ["Se", 0.9827, 0.6328, 0.1175], ["W", 0.1466, 0.1304, 0.0577], ["Se", 0.8153, 0.7988, 0.9959], ["Se", 0.816, 0.7997, 0.1177], ["W", 0.316, 0.4676, 0.0574], ["Se", 0.9826, 0.1323, 0.9958], ["Se", 0.9801, 0.1315, 0.1176], ["W", 0.4817, 0.7993, 0.0571], ["Se", 0.1501, 0.4667, 0.9956], ["Se", 0.1489, 0.4683, 0.1171], ["W", 0.4835, 0.2996, 0.0579], ["Se", 0.149, 0.9663, 0.9961], ["Se", 0.1483, 0.965, 0.1185], ["W", 0.6485, 0.6327, 0.0571], ["Se", 0.3146, 0.2972, 0.9987], ["Se", 0.3148, 0.2993, 0.1185], ["W", 0.8158, 0.966, 0.0565], ["Se", 0.4823, 0.6336, 0.9963], ["Se", 0.4825, 0.6334, 0.1183], ["W", 0.6487, 0.1335, 0.0568], ["Se", 0.3163, 0.8011, 0.9959], ["Se", 0.3149, 0.7995, 0.1179], ["W", 0.8161, 0.4669, 0.0565], ["Se", 0.4821, 0.1337, 0.9963], ["Se", 0.4827, 0.1329, 0.1184], ["W", 0.9827, 0.7995, 0.0568], ["Se", 0.648, 0.4658, 0.9962], ["Se", 0.6508, 0.467, 0.118], ["W", 0.983, 0.2995, 0.0565], ["Se", 0.6483, 0.9662, 0.9961], ["Se", 0.6495, 0.9665, 0.1172], ["O", 0.2312, 0.441, 0.4663], ["O", 0.8117, 0.2136, 0.6451], ["O", 0.2067, 0.6676, 0.4302], ["Si", 0.6658, 0.1624, 0.2627], ["O", 0.2866, 0.0555, 0.4287], ["O", 0.2863, 0.2844, 0.6628], ["O", 0.4864, 0.7236, 0.5843], ["O", 0.4793, 0.9116, 0.5342], ["O", 0.3313, 0.4783, 0.262], ["O", 0.3933, 0.4412, 0.8977], ["Si", 0.1315, 0.52, 0.6473], ["Si", 0.9154, 0.8354, 0.5769], ["O", 0.2882, 0.2404, 0.4871], ["N", 0.5989, 0.8058, 0.4896], ["Si", 0.4132, 0.6352, 0.7933], ["O", 0.178, 0.2148, 0.2659], ["O", 0.6635, 0.3287, 0.6382], ["O", 0.5663, 0.6167, 0.3115], ["Si", 0.8598, 0.7962, 0.6852], ["O", 0.2157, 0.0632, 0.3366], ["O", 0.1873, 0.2745, 0.3542], ["Si", 0.9497, 0.2413, 0.6709], ["O", 0.5304, 0.6997, 0.6825], ["O", 0.6373, 0.3851, 0.3574], ["O", 0.8689, 0.409, 0.3374], ["O", 0.2645, 0.3679, 0.5762], ["Si", 0.0498, 0.236, 0.3832], ["N", 0.1468, 0.7713, 0.7578], ["Si", 0.8909, 0.7286, 0.3996], ["O", 0.8385, 0.0246, 0.4674], ["Si", 0.15, 0.0873, 0.8145], ["N", 0.3297, 0.9389, 0.6081], ["O", 0.7439, 0.283, 0.7241], ["Si", 0.3622, 0.0951, 0.7471], ["O", 0.0554, 0.829, 0.5758], ["O", 0.6289, 0.0667, 0.4639], ["Si", 0.8125, 0.4171, 0.7581], ["Si", 0.7787, 0.4205, 0.381], ["O", 0.7925, 0.6969, 0.5565], ["O", 0.3858, 0.9864, 0.7773], ["Si", 0.1704, 0.281, 0.4799], ["O", 0.6276, 0.5816, 0.4841], ["O", 0.2913, 0.5728, 0.648], ["O", 0.1306, 0.7215, 0.8554], ["O", 0.4986, 0.4634, 0.7278], ["N", 0.0367, 0.202, 0.6289], ["Si", 0.0434, 0.6829, 0.7095], ["Si", 0.1601, 0.7314, 0.386], ["Si", 0.3927, 0.9695, 0.6658], ["O", 0.6993, 0.1092, 0.3135], ["O", 0.3143, 0.038, 0.6926], ["O", 0.1102, 0.6445, 0.6631], ["Si", 0.5259, 0.2692, 0.3233], ["Si", 0.2484, 0.2103, 0.3165], ["N", 0.0556, 0.3768, 0.2889], ["O", 0.17, 0.0667, 0.6089], ["O", 0.366, 0.841, 0.6996], ["O", 0.8418, 0.5713, 0.4006], ["O", 0.8083, 0.2642, 0.2342], ["N", 0.3038, 0.0254, 0.5282], ["Si", 0.8004, 0.047, 0.317], ["O", 0.6088, 0.7101, 0.4001], ["Si", 0.346, 0.1357, 0.4797], ["O", 0.709, 0.8847, 0.323], ["Si", 0.9614, 0.0467, 0.7363], ["Si", 0.3701, 0.3602, 0.6141], ["O", 0.3032, 0.9944, 0.2424], ["O", 0.5684, 0.0362, 0.2275], ["O", 0.7732, 0.2976, 0.5168], ["O", 0.8463, 0.8929, 0.7257], ["Si", 0.2044, 0.9629, 0.581], ["N", 0.3535, 0.7334, 0.7933], ["O", 0.5572, 0.4812, 0.2331], ["O", 0.5623, 0.1554, 0.5664], ["O", 0.8245, 0.7515, 0.3502], ["O", 0.8319, 0.7789, 0.4447], ["Si", 0.5844, 0.2994, 0.587], ["N", 0.4172, 0.3253, 0.3093], ["Si", 0.6677, 0.7232, 0.4555], ["O", 0.0699, 0.3049, 0.2092], ["O", 0.9111, 0.1144, 0.3603], ["Si", 0.347, 0.3713, 0.8452], ["Si", 0.4628, 0.7612, 0.5295], ["O", 0.5548, 0.075, 0.6684], ["Si", 0.584, 0.6258, 0.7196], ["O", 0.009, 0.0666, 0.7924], ["O", 0.9183, 0.5416, 0.7258], ["O", 0.8655, 0.8533, 0.6306], ["Si", 0.909, 0.0724, 0.5222], ["Si", 0.3198, 0.8291, 0.7572], ["Si", 0.942, 0.2575, 0.2474], ["O", 0.9902, 0.7789, 0.6876], ["O", 0.4325, 0.2715, 0.5944], ["O", 0.0471, 0.3775, 0.3866], ["O", 0.0342, 0.4851, 0.4879], ["Si", 0.6599, 0.2203, 0.4718], ["O", 0.4605, 0.1317, 0.3554], ["Si", 0.0841, 0.7906, 0.8136], ["O", 0.5914, 0.2456, 0.2748], ["O", 0.9159, 0.1531, 0.7205], ["Si", 0.8739, 0.4301, 0.4835], ["O", 0.5627, 0.6766, 0.774], ["O", 0.3091, 0.6571, 0.5125], ["Si", 0.7306, 0.5663, 0.5219], ["O", 0.4668, 0.3619, 0.818], ["O", 0.0533, 0.7852, 0.3996], ["Si", 0.102, 0.313, 0.5806], ["O", 0.111, 0.6147, 0.3439], ["N", 0.0486, 0.2317, 0.5259], ["O", 0.2139, 0.2201, 0.85], ["Si", 0.6758, 0.7393, 0.3456], ["O", 0.8816, 0.3859, 0.8039], ["O", 0.284, 0.8745, 0.3664], ["O", 0.7629, 0.0442, 0.5452], ["O", 0.7275, 0.6542, 0.6992], ["O", 0.0813, 0.443, 0.5936], ["Si", 0.1936, 0.5614, 0.4728], ["Si", 0.6895, 0.9825, 0.4914], ["Si", 0.6889, 0.2235, 0.6704], ["Si", 0.3079, 0.0268, 0.3726], ["O", 0.699, 0.454, 0.7758], ["Si", 0.1766, 0.356, 0.2566], ["O", 0.9458, 0.9628, 0.5431], ["Si", 0.0267, 0.4496, 0.3382], ["Si", 0.4467, 0.6325, 0.6328], ["O", 0.6499, 0.4307, 0.5531], ["O", 0.4845, 0.5145, 0.6229], ["O", 0.8843, 0.0998, 0.2655], ["O", 0.855, 0.558, 0.4971], ["O", 0.2571, 0.1314, 0.771], ["O", 0.0819, 0.0658, 0.7001], ["Si", 0.4708, 0.4791, 0.2803], ["O", 0.0772, 0.1911, 0.4352], ["O", 0.1274, 0.9439, 0.8342], ["O", 0.5134, 0.2149, 0.4745], ["N", 0.7761, 0.3392, 0.4326], ["O", 0.499, 0.237, 0.7422], ["Si", 0.1431, 0.1484, 0.6509], ["O", 0.3278, 0.4846, 0.8142], ["Si", 0.5398, 0.3804, 0.766], ["Si", 0.4293, 0.0089, 0.5577], ["O", 0.9211, 0.7119, 0.8061], ["O", 0.0482, 0.3992, 0.6864], ["H", 0.3834, 0.9926, 0.2322], ["H", 0.6083, 0.0085, 0.2023], ["H", 0.2457, 0.9069, 0.2564], ["H", 0.627, 0.5665, 0.2208], ["H", 0.3713, 0.3833, 0.926], ["H", 0.2025, 0.7051, 0.8448], ["H", 0.9264, 0.4561, 0.8277], ["H", 0.8667, 0.7377, 0.8249]]}, "definitions": "The barrier for holes is the channel's valence edge less the insulator's, and that for electrons is the insulator's conduction edge less the channel's. By our own rule, the glass's valence edge passes over one filled level for every 20 anions, which in oxides usually puts it 0.2 to 0.7 eV under the highest, and with nitrogen can put it further. Its conduction edge passes over up to as many empty levels that are spread over fewer than ten atoms.", "run_times": ["r²SCAN and HSE06 on the channel in our DFT code, 2 runs (3 to 12 atoms): 24 to 45 s each on 16 vCPUs (AMD EPYC, Intel Xeon).", "melt, quench and vibrations of the glass with PET-MAD, 6 runs (119 atoms): 1,652 to 2,579 s each on 4 vCPUs (AMD EPYC).", "r²SCAN relaxation of the glass in our DFT code, 6 runs (119 atoms): 101 to 241 s each on 16 vCPUs (AMD EPYC, Intel Xeon).", "levels of the glass in our DFT code, once with HSE06 and twice with dielectric-dependent PBE0, 6 runs (119 atoms): 208 to 285 s each on 16 vCPUs (AMD EPYC).", "melt and quench of the film with PET-MAD, 16 runs (151 atoms): 2,203 to 2,420 s each on 4 vCPUs (AMD EPYC).", "relaxation of the sheet on the film with PET-MAD and D3, 16 runs (187 atoms): 458 to 989 s each on 4 vCPUs (AMD EPYC).", "r²SCAN+rVV10 relaxation of the stack in our DFT code, 16 runs (187 atoms): 73 to 184 s each on 16 vCPUs (AMD EPYC, Intel Xeon)."]}